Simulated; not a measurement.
{"formula": "Cs3Rh2F9", "space_group": "P6_3/mmc", "property": "phonon spectrum", "method": {"name": "harmonic phonons by finite displacements in r²SCAN", "program": "The DFT code for the forces and phonopy 4.13 for the interpolation, with our own scripts for the force constants and sums", "known_error": "In our tests of r²SCAN on insulators without moments, the highest optical frequency at Γ, without any longitudinal shift, was typically 1.3% from the measured one (91 crystals) and the entropy at 298 K 1.2% (62), with nine in ten within about 6 and 4%, but one soft polar mode was 30% too low."}, "notes": ["The force constants are from frozen waves at 4 distinct wavevectors, on a superlattice that is at least 12 Å across.", "The LO–TO splitting is from Born charges and ε∞ found by perturbation theory with r²SCAN.", "The sums over the modes are given whether or not the crystal survives to each temperature, and leave out anharmonicity and thermal expansion.", "An instability between the calculated wavevectors could be missed, as could a weak one to a uniform strain.", "The Debye temperature is that of a Debye spectrum with the same mean frequency, and can lie far from the usual one, which rests on the sound waves.", "The dispersion's lines are in the reciprocal axes of the conventional cell, and run from Γ up to the wave that doubles the primitive cell. A point with * is interpolated, which is least sure for the lowest branches, and can make a real mode imaginary. At ζ = 0 the longitudinal modes have their shift for that direction.", "The remaining notes are on the crystal's structure and ground state.", "In our tests on compounds of Rh, Ir, Pd, Pt or Au with oxygen or a halogen, the gap in r²SCAN was typically 30 to 50% narrower than HSE06's, which may itself be too wide."], "structure": {"cell": {"a": 6.289, "c": 16.169}, "sites": [["Cs", "2b", 0, 0, 0.25], ["Cs", "4f", "1/3", "2/3", 0.0719], ["Rh", "4f", "1/3", "2/3", 0.6646], ["F", "6h", 0.525, 0.05, 0.25], ["F", "12k", 0.1885, 0.377, 0.5954]], "relaxed_in": "r²SCAN", "starting_structure": "a calculated one from the Alexandria database"}, "values": {"has_imaginary_modes": false, "highest_frequency_cm-1": 596, "optical_frequencies_at_gamma_cm-1": [25, 25, 26, 26, 36, 48, 48, 49, 57, 58, 58, 61, 61, 62, 62, 69, 71, 73, 73, 78, 78, 80, 80, 81, 81, 92, 92, 136, 136, 137, 137, 151, 151, 163, 177, 193, 193, 193, 193, 197, 197, 198, 198, 223, 223, 224, 224, 224, 226, 239, 239, 272, 272, 273, 273, 277, 279, 340, 340, 340, 340, 402, 426, 435, 435, 436, 436, 450, 452, 550, 550, 552, 552, 558, 560, 560, 562, 562, 586, 596, 596], "frequencies_at_zone_boundary_cm-1": {"A": [12, 12, 12, 12, 25, 25, 40, 40, 40, 40, 52, 52, 61, 61, 61, 61, 61, 61, 76, 76, 76, 76, 81, 81, 81, 81, 84, 84, 92, 92, 136, 136, 136, 136, 151, 151, 170, 170, 193, 193, 193, 193, 198, 198, 198, 198, 223, 223, 223, 223, 229, 229, 239, 239, 273, 273, 273, 273, 278, 278, 340, 340, 340, 340, 426, 426, 436, 436, 436, 436, 451, 451, 551, 551, 551, 551, 561, 561, 561, 561, 586, 586, 596, 596], "M": [27, 31, 34, 35, 37, 40, 41, 48, 50, 50, 53, 57, 58, 62, 62, 63, 69, 71, 71, 71, 72, 75, 78, 79, 80, 80, 81, 85, 100, 100, 136, 137, 142, 144, 155, 155, 156, 158, 192, 193, 194, 194, 196, 197, 212, 214, 220, 222, 223, 224, 235, 237, 242, 242, 272, 273, 273, 274, 279, 279, 340, 340, 341, 341, 399, 404, 435, 436, 441, 443, 447, 448, 550, 552, 554, 555, 559, 560, 562, 566, 572, 581, 590, 590], "L": [32, 32, 33, 33, 38, 38, 45, 45, 50, 50, 56, 56, 58, 58, 63, 63, 69, 69, 72, 72, 73, 73, 77, 77, 80, 80, 85, 85, 100, 100, 137, 137, 143, 143, 155, 155, 156, 156, 193, 193, 194, 194, 197, 197, 210, 210, 223, 223, 225, 225, 234, 234, 242, 242, 273, 273, 274, 274, 278, 278, 340, 340, 341, 341, 401, 401, 435, 435, 442, 442, 447, 447, 551, 551, 556, 556, 559, 559, 561, 561, 579, 579, 589, 589]}, "dispersion_cm-1": {"(ζ, 0, 0)": {"ζ = 0": [0, 0, 0, 25, 25, 26, 26, 36, 48, 48, 49, 57, 57, 59, 61, 61, 62, 62, 69, 71, 73, 73, 78, 78, 80, 80, 81, 92, 92, 103, 136, 136, 137, 144, 151, 151, 163, 177, 193, 193, 193, 193, 197, 198, 198, 198, 223, 223, 224, 224, 224, 226, 239, 239, 273, 273, 273, 276, 277, 279, 340, 340, 340, 340, 402, 426, 435, 436, 436, 443, 450, 452, 550, 550, 553, 553, 558, 560, 560, 562, 584, 586, 596, 596], "ζ = 1/4*": [17, 20, 25, 30, 34, 39, 42, 44, 44, 51, 53, 54, 55, 59, 59, 60, 64, 65, 70, 70, 72, 73, 77, 79, 79, 84, 84, 96, 97, 97, 136, 137, 138, 144, 153, 153, 159, 167, 192, 193, 193, 194, 197, 198, 205, 206, 221, 223, 223, 224, 230, 232, 240, 240, 273, 273, 273, 276, 278, 278, 340, 340, 341, 341, 400, 414, 435, 436, 438, 442, 449, 451, 550, 552, 552, 555, 557, 560, 562, 566, 576, 583, 591, 593], "ζ = 1/2": [27, 31, 34, 35, 37, 40, 41, 48, 50, 50, 53, 57, 58, 62, 62, 63, 69, 71, 71, 71, 72, 75, 78, 79, 80, 80, 81, 85, 100, 100, 136, 137, 142, 144, 155, 155, 156, 158, 192, 193, 194, 194, 196, 197, 212, 214, 220, 222, 223, 224, 235, 237, 242, 242, 272, 273, 273, 274, 279, 279, 340, 340, 341, 341, 399, 404, 435, 436, 441, 443, 447, 448, 550, 552, 554, 555, 559, 560, 562, 566, 572, 581, 590, 590]}, "(ζ, ζ, 0)": {"ζ = 0": [0, 0, 0, 25, 25, 26, 26, 36, 48, 48, 49, 57, 57, 59, 61, 61, 62, 62, 69, 71, 73, 73, 78, 78, 80, 80, 81, 92, 92, 103, 136, 136, 137, 144, 151, 151, 163, 177, 193, 193, 193, 193, 197, 198, 198, 198, 223, 223, 224, 224, 224, 226, 239, 239, 273, 273, 273, 276, 277, 279, 340, 340, 340, 340, 402, 426, 435, 436, 436, 443, 450, 452, 550, 550, 553, 553, 558, 560, 560, 562, 584, 586, 596, 596], "ζ = 1/3*": [32, 32, 36, 38, 44, 45, 46, 46, 53, 53, 54, 54, 58, 58, 66, 67, 69, 69, 70, 70, 75, 76, 76, 76, 76, 79, 82, 82, 100, 100, 139, 140, 140, 140, 156, 156, 156, 156, 192, 193, 193, 194, 205, 206, 206, 206, 221, 221, 224, 226, 236, 236, 242, 242, 272, 272, 275, 275, 277, 278, 339, 339, 342, 342, 400, 400, 434, 435, 441, 441, 449, 449, 551, 551, 554, 557, 557, 563, 563, 563, 571, 579, 589, 589], "ζ = 1/2": [27, 31, 34, 35, 37, 40, 41, 48, 50, 50, 53, 57, 58, 62, 62, 63, 69, 71, 71, 71, 72, 75, 78, 79, 80, 80, 81, 85, 100, 100, 136, 137, 142, 144, 155, 155, 156, 158, 192, 193, 194, 194, 196, 197, 212, 214, 220, 222, 223, 224, 235, 237, 242, 242, 272, 273, 273, 274, 279, 279, 340, 340, 341, 341, 399, 404, 435, 436, 441, 443, 447, 448, 550, 552, 554, 555, 559, 560, 562, 566, 572, 581, 590, 590]}, "(0, 0, ζ)": {"ζ = 0": [0, 0, 0, 25, 25, 26, 26, 36, 48, 48, 51, 57, 57, 57, 61, 61, 62, 62, 71, 73, 73, 78, 78, 80, 80, 81, 81, 92, 92, 93, 136, 136, 137, 137, 151, 151, 163, 177, 193, 193, 193, 193, 197, 197, 198, 198, 223, 223, 224, 224, 224, 233, 239, 239, 273, 273, 273, 273, 277, 279, 340, 340, 340, 340, 426, 427, 435, 435, 436, 436, 450, 452, 550, 550, 553, 553, 560, 560, 562, 562, 586, 586, 596, 596], "ζ = 1/4*": [6, 6, 13, 19, 19, 33, 33, 33, 46, 46, 51, 55, 59, 59, 61, 61, 62, 62, 74, 74, 76, 77, 77, 80, 80, 81, 81, 91, 92, 92, 136, 136, 137, 137, 151, 151, 165, 175, 193, 193, 193, 193, 197, 197, 198, 198, 223, 223, 224, 224, 225, 232, 239, 239, 273, 273, 273, 273, 278, 279, 340, 340, 340, 340, 426, 427, 435, 435, 436, 436, 451, 451, 550, 550, 552, 552, 560, 560, 562, 562, 586, 586, 596, 596], "ζ = 1/2": [12, 12, 12, 12, 25, 25, 40, 40, 40, 40, 52, 52, 61, 61, 61, 61, 61, 61, 76, 76, 76, 76, 81, 81, 81, 81, 84, 84, 92, 92, 136, 136, 136, 136, 151, 151, 170, 170, 193, 193, 193, 193, 198, 198, 198, 198, 223, 223, 223, 223, 229, 229, 239, 239, 273, 273, 273, 273, 278, 278, 340, 340, 340, 340, 426, 426, 436, 436, 436, 436, 451, 451, 551, 551, 551, 551, 561, 561, 561, 561, 586, 586, 596, 596]}}, "density_of_states": {"bin_width_cm-1": 40, "percent_of_modes": [6, 23, 6, 9, 8, 10, 9, 0, 5, 0, 5, 4, 0, 6, 8]}, "mean_frequency_cm-1": 235, "mean_frequency_by_element_cm-1": {"Cs": 58, "Rh": 244, "F": 291}, "debye_temperature_of_the_mean_frequency_K": 450, "widest_gap_cm-1": 98, "branch_groups": [{"branches": 30, "range_cm-1": [0, 103], "kinetic_energy_percent": {"Cs": 60, "F": 24, "Rh": 17}}, {"branches": 4, "range_cm-1": [136, 144], "kinetic_energy_percent": {"F": 97}}, {"branches": 4, "range_cm-1": [151, 177], "kinetic_energy_percent": {"F": 84, "Rh": 15}}, {"branches": 8, "range_cm-1": [192, 214], "kinetic_energy_percent": {"F": 92}}, {"branches": 8, "range_cm-1": [220, 242], "kinetic_energy_percent": {"F": 89, "Rh": 11}}, {"branches": 6, "range_cm-1": [272, 279], "kinetic_energy_percent": {"F": 83, "Rh": 17}}, {"branches": 4, "range_cm-1": [339, 342], "kinetic_energy_percent": {"F": 86, "Rh": 14}}, {"branches": 2, "range_cm-1": [399, 427], "kinetic_energy_percent": {"F": 79, "Rh": 21}}, {"branches": 6, "range_cm-1": [434, 452], "kinetic_energy_percent": {"F": 90}}, {"branches": 12, "range_cm-1": [550, 596], "kinetic_energy_percent": {"F": 81, "Rh": 19}}], "zero_point_energy_meV_per_atom": 43.6, "vibrational_free_energy_meV_per_atom": {"50 K": 42, "100 K": 37, "200 K": 18, "298 K": -12, "600 K": -141, "1000 K": -371}, "vibrational_entropy_J_per_K_mol_atoms": {"50 K": 6.0, "100 K": 13.2, "200 K": 24.5, "298 K": 32.6, "600 K": 48.7, "1000 K": 61.1}, "isochoric_heat_capacity_J_per_K_mol_atoms": {"50 K": 7.9, "100 K": 13.3, "200 K": 19.0, "298 K": 21.6, "600 K": 24.0, "1000 K": 24.6}, "isochoric_specific_heat_at_298_K_J_per_g_K": 0.39, "mean_on_site_force_constant_N_per_m": {"Cs": 30, "Rh": 592, "F": 126}, "rms_displacement_along_one_axis_at_298_K_Å": {"Cs": 0.166, "Rh": 0.136, "F": 0.166}, "rms_displacement_along_one_axis_at_0_K_Å": {"Cs": 0.05, "Rh": 0.042, "F": 0.07}, "rms_displacement_by_axis_at_298_K_Å": {"Cs": {"c": 0.179, "perpendicular to c": 0.158}, "Rh": {"c": 0.144, "perpendicular to c": 0.131}, "F": {"c": 0.172, "perpendicular to c": 0.164}}}, "ground_state": {"method": "r²SCAN", "program": "dft", "energy_above_hull_meV_per_atom": 12, "magnetic_order": "none"}, "notes_on_the_results": {"notes": ["The optical frequencies at Γ are without the shift of the longitudinal modes, which takes none above the highest.", "The zone's boundary is listed only where a wave doubles the cell. The softest mode there has 52% of its kinetic energy on Cs, 25% on Rh and 23% on F, and moves the atoms mostly perpendicular to c."]}, "run_times": {"this_property": ["r²SCAN single point (28 atoms, 72 k-points): 16 s on 4 vCPUs (AMD EPYC).", "r²SCAN single point, 44 runs: from 14 s (28 atoms, 72 k-points) to 3.0 min (56 atoms, 36 k-points) on 16 vCPUs, summing to 40 min.", "r²SCAN DFPT permittivity and Born charges with their ground state (28 atoms, 50 k-points, further k-points of its own for the field's response): 28 s on 16 vCPUs (Intel Xeon).", "phonopy, phonon spectrum and thermal properties from given force constants (28 atoms): 3 s on 4 vCPUs (AMD EPYC).", "phonopy, phonon density of states from given force constants (28 atoms): 2 s on 4 vCPUs (AMD EPYC).", "phonopy, phonon dispersion from given force constants (28 atoms): 2 s on 4 vCPUs (AMD EPYC).", "Together these used 11 vCPU-hours."]}}